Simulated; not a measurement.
{"formula": "LiAg3F4", "space_group": "Pmn2_1", "property": "effective masses", "method": {"name": "r²SCAN without spin–orbit coupling or phonons, as the bare bands' conductivity masses, averaged over each edge's carriers at 300 K", "program": "The DFT code and BoltzTraP2 26.3.1"}, "notes": ["A carrier's mass is the harmonic mean over directions.", "The distance to the next band is the least at one k-point, among the states within 0.1 eV of the edge.", "Coordinates of k are in the reciprocal axes of the conventional cell.", "The remaining notes are on the crystal's structure and ground state.", "r²SCAN puts Cu's and Ag's filled d levels too high, so such a compound's gap is typically 1 to 2 eV too narrow, and can close."], "caution": "Some of these results are doubtful; see the notes after them.", "structure": {"cell": {"a": 6.944, "b": 6.857, "c": 5.02}, "sites": [["Li", "2a", 0, 0.2087, 0], ["Ag", "2a", 0, 0.8489, 0.4219], ["Ag", "4b", 0.1999, 0.6818, 0.9538], ["F", "2a", 0, 0.1784, 0.3694], ["F", "2a", 0, 0.9548, 0.8873], ["F", "4b", 0.2238, 0.3499, 0.9411]], "relaxed_in": "r²SCAN", "starting_structure": "a calculated one from the Alexandria database"}, "values": {"electron_mass_mₑ": 0.68, "electron_masses_by_direction_mₑ": {"along b": 0.55, "along a": 0.73, "along c": 0.82}, "electron_density_of_states_mass_mₑ": 0.69, "effective_density_of_conduction_states_at_300_K_per_cm3": 1.4e+19, "conduction_bottom_at": "Γ", "distance_to_the_next_conduction_band_eV": 2.3, "hole_mass_mₑ": 14, "hole_masses_by_direction_mₑ": {"along a": 10, "along b": 11, "along c": 36}, "hole_density_of_states_mass_mₑ": 27, "effective_density_of_valence_states_at_300_K_per_cm3": 3.5e+21, "valence_top_at": "zone-boundary point k = (0, 0.5, 0)", "distance_to_the_next_valence_band_eV": 0.0}, "ground_state": {"method": "r²SCAN", "program": "dft", "energy_above_hull_meV_per_atom": 73, "magnetic_order": "none"}, "notes_on_the_results": {"notes": ["The gap of these bands, 1.00 eV, is well under HSE06's with spin–orbit coupling, 2.24, so their edges may be other states than the real ones, or have other shapes."], "on_the_method": {"known_error": "We have no test on bands as narrow as its holes', whose masses depend strongly on the functional, and whose real carriers often hop as small polarons."}}, "run_times": {"this_property": ["r²SCAN single point with band energies (16 atoms, 48 k-points, bands at 48 k-points): 33 s on 4 vCPUs (Intel Xeon).", "r²SCAN single point with band energies, 4 runs (16 atoms, 48 k-points): from 18 s (bands at 164 k-points) to 45 s (bands at 320 k-points) on 16 vCPUs, summing to 2.4 min.", "BoltzTraP2, band interpolation and Boltzmann transport (16 atoms, 9 bands, 444 irreducible k-points): 4 s on 4 vCPUs (Intel Xeon).", "Together these used 40 vCPU-minutes."]}}